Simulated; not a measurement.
{"formula": "CsSrSbCl6", "space_group": "P312", "property": "Bader charges", "method": {"name": "r²SCAN+rVV10, with Bader's analysis of the density", "program": "our DFT code", "known_error": "In our tests on over 100 crystals, our DFT code's and VASP's mean charges of an element differed by 0.01 e in the median, and by about 0.3 e at most, in perchlorates, where our DFT code's match a calculation with all the electrons."}, "notes": ["A Bader charge is not an oxidation state: in a salt it's usually smaller, and in an alloy it also counts how the atoms share the space.", "Our own script averages the atoms' charges, and gives any maximum of the density on a bond between two like atoms of a non-metal or metalloid to those atoms.", "The values leave out spin–orbit coupling.", "The remaining notes are on the crystal's structure and ground state.", "The gap of a halide in r²SCAN+rVV10 is typically 25 to 35% too narrow, by our tests.", "With spin–orbit coupling a gap in r²SCAN+rVV10 is usually too narrow, so it needn't be nearer the real one than the gap without."], "structure": {"cell": {"a": 7.307, "c": 7.203}, "sites": [["Cs", "1a", 0, 0, 0], ["Sr", "1d", "1/3", "2/3", 0.5], ["Sb", "1f", "2/3", "1/3", 0.5], ["Cl", "6l", 0.3877, 0.0224, 0.716]], "relaxed_in": "r²SCAN+rVV10", "starting_structure": "a calculated one from the Alexandria database"}, "values": {"mean_charges_e": {"Cs": 0.9, "Sr": 1.63, "Sb": 1.71, "Cl": -0.71}, "mean_basin_volumes_Å3": {"Cs": 39.9, "Sr": 19.0, "Sb": 18.6, "Cl": 36.8}}, "ground_state": {"method": "r²SCAN+rVV10", "program": "our DFT code", "energy_above_hull_meV_per_atom": 89, "magnetic_order": "none"}, "notes_on_the_results": {"notes": ["The basins leave out 10% of the cell, where the density is under 0.001 electrons per bohr³."]}, "run_times": {"this_property": ["Our DFT code, r²SCAN+rVV10 single point with Bader charges (9 atoms, 5×5×5 k-mesh): 29 s on 4 vCPUs (Intel Xeon)."]}}